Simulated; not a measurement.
{"formula": "Sn4Te2SeS", "space_group": "P2/m", "property": "Bader charges", "method": {"name": "r²SCAN+rVV10, with Bader's analysis of the density", "program": "our DFT code", "known_error": "In our tests on over 100 crystals, our DFT code's and VASP's mean charges of an element differed by 0.01 e in the median, and by about 0.3 e at most, in perchlorates, where our DFT code's match a calculation with all the electrons."}, "notes": ["A Bader charge is not an oxidation state: in a salt it's usually smaller, and in an alloy it also counts how the atoms share the space.", "Our own script averages the atoms' charges, and gives any maximum of the density on a bond between two like atoms of a non-metal or metalloid to those atoms.", "Electrons between the atoms, as in an electride, count as an atom's unless the density has a maximum there.", "The values leave out spin–orbit coupling.", "The remaining notes are on the crystal's structure and ground state.", "The ground state's two gaps alone don't show whether spin–orbit coupling has inverted the bands."], "caution": "The crystal's structure or ground state is in some doubt; see the notes after the results.", "structure": {"cell": {"a": 7.446, "b": 4.327, "c": 7.492, "beta": 109.6}, "sites": [["Sn", "2m", 0.2706, 0, 0.7518], ["Sn", "2n", 0.273, 0.5, 0.2622], ["Te", "1a", 0, 0, 0], ["Te", "1f", 0, 0.5, 0.5], ["Se", "1e", 0.5, 0.5, 0], ["S", "1g", 0.5, 0, 0.5]], "relaxed_in": "r²SCAN+rVV10", "starting_structure": "a calculated one from the Alexandria database"}, "values": {"mean_charges_e": {"Sn": 0.83, "Te": -0.71, "Se": -0.9, "S": -1.03}, "mean_basin_volumes_Å3": {"Sn": 24.2, "Te": 36.7, "Se": 29.8, "S": 27.4}}, "ground_state": {"method": "r²SCAN+rVV10", "program": "our DFT code", "energy_above_hull_meV_per_atom": 50, "magnetic_order": "none"}, "notes_on_the_results": {"notes": ["The remaining notes are on the crystal's structure and ground state.", "The ground state's bands, in r²SCAN+rVV10, touch or overlap only slightly, and that functional can close a real gap."]}, "run_times": {"this_property": ["Our DFT code, r²SCAN+rVV10 single point with Bader charges (8 atoms, 384 k-points): 13 s on 16 vCPUs (AMD EPYC)."]}}